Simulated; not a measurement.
{"formula": "CaCu4Zn8", "space_group": "I4/mmm", "property": "relaxed structure and formation energy", "method": {"name": "r²SCAN", "program": "dft", "known_error": "On alloys and other crystals with few anions or none in our tests, it missed measured formation enthalpies by 0.05 eV per atom and volumes by 1.5% on average. Its competing phases and elements may have used any of our builds. Put on one zero, their energies agreed within 0.13 meV per atom in nine of ten, but about one magnetic run in fifty ended in another state."}, "notes": ["A learned potential took the relaxation's first steps, and DFT finished it. No distortion of lower symmetry was looked for, except any that an order of spins or orbitals brings, so the crystal may be unstable against one.", "The hull is built from a list of measured and predicted phases of these elements, in the same method. Most of those were relaxed by a learned potential and then loosely by DFT, which in a few left the potential's cell as it was.", "In our tests the cohesive energies of 22 transition metals missed by 0.4 eV per atom on average, and a compound carries its elements' errors in proportion.", "The states at the Fermi level are averaged over about 0.1 eV.", "A label such as Zn1 counts that element's sites, in the structure's order.", "The formation energy is relative to fcc Ca, fcc Cu and hcp Zn.", "Our list of phases has no other structure of this formula, so none was compared."], "values": {"formation_energy_eV_per_atom": -0.178, "energy_above_hull_meV_per_atom": 12, "cohesive_energy_eV_per_atom": 2.44, "band_gap_eV": 0.0, "states_at_fermi_level_per_eV_per_atom": 0.34, "unenhanced_sommerfeld_coefficient_mJ_per_K2_per_mol_of_atoms": 0.8, "density_g_per_cm3": 7.27, "volume_Å3_per_atom": 14.36, "magnetic_order": "none", "dimensions_of_bonding": 3, "is_polar": false, "nearest_neighbours_Å": {"Cu–Cu": 2.47, "Cu–Zn": 2.51, "Zn–Zn": 2.61, "Ca–Zn": 3.05}, "neighbours": {"Ca": "12 Zn (4 at 3.05 and 8 at 3.13 Å) and 8 Cu at 3.31 Å", "Cu": "2 Cu at 2.47 Å, 8 Zn (4 at 2.51 and 4 at 2.65 Å) and 2 Ca at 3.31 Å [icosahedron]", "Zn1": "9 Zn (5 at 2.61 to 2.75 and 4 at 3.08 Å), 4 Cu at 2.65 Å and 1 Ca at 3.05 Å", "Zn2": "4 Cu at 2.51 Å, 6 Zn (2 at 2.70, 2 at 2.74 and 2 at 2.75 Å) and 2 Ca at 3.13 Å [distorted icosahedron]"}, "lowest_mixture_of_other_formulas": [{"formula": "CaCu2Zn9", "space_group": "I4_1/amd", "share_of_atoms": 0.667, "formation_energy_eV_per_atom": -0.216, "structure_is_from": "Alexandria"}, {"formula": "Cu3Zn", "space_group": "Pm-3m", "share_of_atoms": 0.205, "formation_energy_eV_per_atom": -0.076, "structure_is_by_analogy": true}, {"formula": "CaCu2Zn3", "space_group": "P6/mmm", "share_of_atoms": 0.128, "formation_energy_eV_per_atom": -0.239, "structure_is_from": "Alexandria"}], "energy_above_that_mixture_meV_per_atom": 12}, "structure": {"cell": {"a": 8.703, "c": 4.931}, "sites": [["Ca", "2a", 0, 0, 0], ["Cu", "8f", 0.25, 0.25, 0.25], ["Zn", "8i", 0.3499, 0, 0], ["Zn", "8j", 0.2776, 0.5, 0]], "relaxed_in": "r²SCAN", "before_relaxation": {"source": "a calculated one from the Open Quantum Materials Database", "space_group": "I4/mmm", "cell": {"a": 8.794, "c": 5}, "sites": [["Ca", "2a", 0, 0, 0], ["Cu", "8f", 0.25, 0.25, 0.25], ["Zn", "8i", 0.3489, 0, 0], ["Zn", "8j", 0.2783, 0.5, 0]]}}, "notes_on_the_results": {"notes": ["The relaxed crystal is itself among the listed phases, one from OQMD.", "No lower state came from starting with parallel spins."]}, "run_times": {"relaxation_and_ground_state": ["The learned potential PET-MAD, first guess at the structure, which DFT may not use (13 atoms): 17 s on 4 vCPUs (Intel Xeon).", "r²SCAN single point, 5 runs (13 atoms): from 6 s (160 k-points, light settings) to 20 s (160 k-points, spin-polarised, light settings) on 4 vCPUs (Intel Xeon 6975P-C), summing to 62 s.", "r²SCAN relaxation, 2 runs (13 atoms): 16 s (256 k-points, 5 steps) and 50 s (500 k-points, 4 steps) on 4 vCPUs.", "r²SCAN single point with band energies (13 atoms, 256 k-points, bands at 140 k-points): 60 s on 4 vCPUs (Intel Xeon Platinum 8375C).", "Together these used 14 vCPU-minutes."]}}